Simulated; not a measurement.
{"formula": "Cr2Se2BrCl", "space_group": "Pmm2", "property": "magnetic ground state among collinear orders", "method": {"name": "r²SCAN+rVV10", "program": "dft", "known_error": "On insulators without a U in our tests, it told rightly whether a magnet has a net moment or is an antiferromagnet in 124 of 135, missed measured ordered moments by 0.4 μB on average, and gave an order to 9 of 22 that really have none. Its competing phases and elements may have used any of our builds. Put on one zero, their energies agreed within 0.13 meV per atom in nine of ten, but about one magnetic run in fifty ended in another state."}, "notes": ["The moments are spins alone, and a site's is that within a sphere whose radius is about 0.4 of its atom's shortest bond.", "A label such as Cr1 counts that element's sites, in the structure's order.", "Without a U, the gap in r²SCAN+rVV10 of a compound with moments on an open d shell can be several times too narrow."], "caution": "Some of these results are doubtful; see the notes after them.", "structure": {"cell": {"a": 3.565, "b": 5.037, "c": 7.513}, "sites": [["Cr", "1a", 0, 0, 0], ["Cr", "1d", 0.5, 0.5, 0.2851], ["Se", "1b", 0, 0.5, 0.0516], ["Se", "1c", 0.5, 0, 0.2344], ["Br", "1b", 0, 0.5, 0.5192], ["Cl", "1c", 0.5, 0, 0.7893]], "relaxed_in": "r²SCAN+rVV10", "starting_structure": "a calculated one, made by putting other elements into a structure from the Materials Project or the Crystallography Open Database and relaxing it with the learned potential PET-OMat"}, "values": {"magnetic_order": "ferromagnetic", "kind_of_order_is_decided_in_this_method": false, "net_moment_μB_per_formula_unit": 6.0, "magnetisation_T": 0.52, "site_moments_μB": {"Cr1": 2.84, "Cr2": 2.89, "Se1": -0.15, "Se2": -0.16}, "list_of_orders": [{"order": "parallel spins", "energy_meV_per_magnetic_atom": 0}, {"order": "spins opposed in none of the Cr1–Cr1 pairs at 3.56 Å, none of the Cr2–Cr2 pairs at 3.56 Å, none of the Cr1–Cr2 pairs at 3.76 Å, none of the Cr1–Cr1 pairs at 5.04 Å, none of the Cr2–Cr2 pairs at 5.04 Å and all of the Cr1–Cr2 pairs at 6.19 Å", "energy_meV_per_magnetic_atom": 0.3}, {"order": "spins opposed in none of the Cr1–Cr1 pairs at 3.56 Å, none of the Cr2–Cr2 pairs at 3.56 Å, 1/4 of the Cr1–Cr2 pairs at 3.76 Å, half of the Cr1–Cr1 pairs at 5.04 Å, half of the Cr2–Cr2 pairs at 5.04 Å and 3/4 of the Cr1–Cr2 pairs at 6.19 Å", "energy_meV_per_magnetic_atom": 21}, {"order": "spins opposed in none of the Cr1–Cr1 pairs at 3.56 Å, none of the Cr2–Cr2 pairs at 3.56 Å, half of the Cr1–Cr2 pairs at 3.76 Å, all of the Cr1–Cr1 pairs at 5.04 Å, all of the Cr2–Cr2 pairs at 5.04 Å and half of the Cr1–Cr2 pairs at 6.19 Å", "energy_meV_per_magnetic_atom": 38}]}, "ground_state": {"method": "r²SCAN+rVV10", "program": "dft", "energy_above_hull_meV_per_atom": 17}, "notes_on_the_results": {"notes": ["By their coarse meshes of k-points, the list's energies can be several meV off.", "Another structure of this formula, one from our own calculations in space group P3m1, lies 16 meV per atom below the crystal.", "The magnetic order is undecided, since the lowest states are too close to rank with confidence. One of them has opposed spins and no net moment, and the values are for another. The pairs that Se bridges at over 140° are Cr–Se–Cr at 5.04 Å (163°).", "This is the lowest state found from 15 collinear starts. The list's distances and energies, per Cr, are from rougher runs with fewer k-points, on the structure relaxed from parallel spins. With the full k-points, and relaxed only where that promised a gain, the best other state lies 0.3 meV per Cr higher. The gap depends on the order: in r²SCAN+rVV10 and on the same k-points, another state, with opposed spins and no net moment, has a gap that is 0.06 eV wider. The list leaves out further states, from +41 up."]}}